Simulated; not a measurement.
{"formula": "C6H12Cl4Hg2N4", "space_group": "Fddd", "property": "effective masses", "method": {"name": "r²SCAN+rVV10 without spin–orbit coupling or phonons, as the bare bands' conductivity masses, averaged over each edge's carriers at 300 K", "program": "The DFT code and BoltzTraP2 26.3.1", "known_error": "We have no test on bands as narrow as its holes', whose masses depend strongly on the functional, and whose real carriers often hop as small polarons, while in our tests the electrons' masses of 12 semiconductors were 8% off HSE06's."}, "notes": ["The layers lie in the ab plane.", "A carrier's mass is the harmonic mean over directions.", "The distance to the next band is the least at one k-point, among the states within 0.1 eV of the edge.", "Spin–orbit coupling on its heavy atoms can change the masses markedly.", "Coordinates of k are in the reciprocal axes of the conventional cell.", "The remaining notes are on the crystal's structure and ground state.", "The gap in r²SCAN+rVV10 is typically 20 to 30% too narrow, by our tests."], "structure": {"origin_choice": 2, "cell": {"a": 7.467, "b": 10.718, "c": 31.183}, "sites": [["Hg", "16g", 0.125, 0.125, 0.2913], ["C", "16e", 0.3972, 0.125, 0.125], ["C", "16f", 0.125, 0.4682, 0.125], ["C", "16g", 0.125, 0.125, 0.5705], ["N", "32h", 0.0098, 0.045, 0.6527], ["H", "32h", 0.0634, 0.3164, 0.3954], ["H", "32h", 0.0408, 0.0661, 0.5502], ["H", "32h", 0.0406, 0.3402, 0.6453], ["Cl", "32h", 0.076, 0.2971, 0.0347]], "relaxed_in": "r²SCAN+rVV10", "starting_structure": "a measured one from the Crystallography Open Database"}, "values": {"electron_mass_mₑ": 0.79, "electron_masses_by_direction_mₑ": {"along a": 0.6, "along b": 0.87, "along c": 1.0}, "electron_mass_within_layers_mₑ": 0.71, "electron_density_of_states_mass_mₑ": 0.79, "effective_density_of_conduction_states_at_300_K_per_cm3": 1.7e+19, "conduction_bottom_at": "Γ", "distance_to_the_next_conduction_band_eV": 0.11, "hole_mass_mₑ": 6.5, "hole_masses_by_direction_mₑ": {"along b": 4.8, "along c": 6.6, "along a": 9.5}, "hole_mass_within_layers_mₑ": 6.4, "hole_density_of_states_mass_mₑ": 10, "effective_density_of_valence_states_at_300_K_per_cm3": 8.1e+20, "valence_top_at": "near k = (0.38, 0.52, 0.16)", "distance_to_the_next_valence_band_eV": 0.0}, "ground_state": {"method": "r²SCAN+rVV10", "program": "dft", "energy_above_hull_meV_per_atom": 260, "magnetic_order": "none"}, "run_times": {"this_property": ["r²SCAN+rVV10 single point with band energies, 7 runs (56 atoms, 15 k-points): from 7 s (bands at 1 k-point) to 2.8 min (bands at 320 k-points) on 16 vCPUs (Intel Xeon), summing to 10 min.", "BoltzTraP2, band interpolation and Boltzmann transport (56 atoms, 8 bands, 446 irreducible k-points): 14 s on 4 vCPUs (AMD EPYC).", "Together these used 2.7 vCPU-hours."]}}